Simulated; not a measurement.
{"formula": "Ta6Nb5Pt", "space_group": "Immm", "property": "optical response and colour of a metal", "method": {"name": "r²SCAN", "program": "dft", "known_error": "In our tests on 21 metals, its reflectance near 633 nm missed the measured one by 4 percentage points in the median, but by 19 to 28 in copper, TiN and AuAl₂, and in an earlier test by 38 in VN."}, "notes": ["The spectrum is that of independent particles, without local fields or spin–orbit coupling. The free electrons' damping isn't calculated, but taken as 0.1 eV. The transitions between bands are smeared by 0.1 eV, and their lifetimes, which would smooth peaks and dips, are left out.", "A reflectance is a flat surface's at normal incidence, and the colour is that of its mirror reflection in daylight. They and ε are means over polarisations. The film is free-standing and has that mean ε, and the sunlight is AM1.5G. The sphere is far smaller than the wavelength, and a value for a range is a mean over photon energy.", "The lowest plasmon is taken as the first energy at which ε₁ rises through zero with an ε₂ under 2, or under 5 if that zero is sharp. The strongest peak of energy loss can lie far higher. Over 8 eV ε₁ often grazes zero, so the plasmon can be many eV wide, and another zero could have counted. Its energy hasn't been tested against measurement."], "structure": {"cell": {"a": 4.686, "b": 6.552, "c": 13.8}, "sites": [["Ta", "4g", 0, 0.2483, 0], ["Ta", "8l", 0, 0.2519, 0.3326], ["Nb", "2b", 0, 0.5, 0.5], ["Nb", "4i", 0, 0, 0.1656], ["Nb", "4j", 0.5, 0, 0.3347], ["Pt", "2c", 0.5, 0.5, 0]], "relaxed_in": "r²SCAN", "starting_structure": "a calculated one from the Alexandria database"}, "values": {"unscreened_plasma_energy_of_free_electrons_eV": 5.7, "least_unscreened_plasma_energy_over_polarisations_eV": 5.06, "polarisation_of_plasmon_and_onset": "along b", "lowest_plasmon_eV": 14.35, "interband_onset_eV": null, "reflectance_percent": {"450 nm": 53, "550 nm": 57, "633 nm": 63, "650 nm": 64}, "permittivity_at_633_nm": {"ε1": -7.9, "ε2": 22}, "interband_ε2": {"0.5 eV": 100, "0.75 eV": 57, "1 eV": 42, "1.25 eV": 37, "1.5 eV": 29, "2 eV": 21, "3 eV": 16, "5 eV": 17}, "plasmonic_quality_−ε1/ε2_at_633_nm": 0.37, "colour_CIELAB": {"L*": 81, "a*": 2, "b*": 5, "C*": 5}, "sunlight_absorbed_by_an_opaque_piece_percent": 33, "daylight_through_a_10_nm_film_percent": 22, "width_of_hyperbolic_range_eV": 0.0, "absorption_of_a_small_sphere_in_water_um2_per_um3": {"400 to 700 nm": 14, "700 to 1350 nm": 3.7}, "mean_interband_ε2_from_800_to_2500_nm": 48}, "ground_state": {"method": "r²SCAN", "program": "dft", "energy_above_hull_meV_per_atom": 10, "magnetic_order": "none"}, "notes_on_the_results": {"notes": ["The free electrons' plasma energy is 5.70 eV (5.3 along a, 6.6 along b and 5.1 along c). The plasmon is given for light polarised along b, where the crystal conducts best. That polarisation's ε₁ first rises through zero at 3.14 eV, but with an ε₂ of 15 that is too damped to count as a plasmon. The lowest zero that is sharp, or has little loss, is the plasmon at 14.35 eV.", "Up to 8 eV, the mean ε₂ of the transitions between bands has a local peak of 17 at 5.0 eV. For light polarised along b, the ε₂ of the transitions between bands is already over 1 at 0.3 eV, the lowest energy that is looked at, so no onset is given. A clear window, in which it stays under 1 just above the plasmon, is looked for only where the plasmon lies under 5 eV.", "The absorption of a small sphere of it in water has no strong, clear peak between 0.5 and 5 eV, but rises to 31 μm² per μm³ by 5 eV. The sphere's plasmon needs ε₁ near −3.5 and a small ε₂.", "From 2.67 eV to 3.57 eV, ε₁ is negative for one polarisation and positive for another, and that is the widest of several such stretches. But to count as hyperbolic it has to be larger in size than ε₂ in both, and no such range is 0.05 eV wide. Within that stretch it comes nearest at 3.24 eV, where ε is 0.94 + 16i along a, 0.51 + 15i along b and −1.3 + 17i along c."]}, "run_times": {"this_property": ["r²SCAN single point with independent-particle optics (12 atoms, 320 k-points, 160-point k-mesh for the optics, 207 bands, k·p interpolation between the k-points): 2.8 min on 4 vCPUs (AMD EPYC)."]}}